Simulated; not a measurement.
{"formula": "Cs2GeF6", "space_group": "Fm-3m", "property": "elastic stiffness", "method": {"name": "r²SCAN, from the stresses under strains of about 1% with the atoms relaxed, at 0 K", "program": "dft", "known_error": "In our tests of r²SCAN on semiconductors and insulators without moments, the bulk modulus was typically 6% from the measured one (167 crystals), and the shear modulus 4%, mostly too high (57)."}, "notes": ["The constants are the independent ones, in Voigt's notation.", "The first three moduli are a polycrystal's, as Hill's means of Reuss's and Voigt's bounds, and they give the sound speeds and the Debye temperature. The hydrostatic bulk modulus is a single crystal's, in the limit of zero pressure. The minimum conductivity is Cahill's estimate of what vibrations alone would carry in the same solid fully disordered, at high temperature, and isn't the crystal's.", "An elastically stable crystal can still have unstable vibrations.", "The remaining notes are on the crystal's structure and ground state.", "The gap of a halide in r²SCAN is typically 25 to 35% too narrow, by our tests."], "structure": {"cell": {"a": 8.977}, "sites": [["Cs", "8c", 0.25, 0.25, 0.25], ["Ge", "4a", 0, 0, 0], ["F", "24e", 0.2013, 0, 0]], "relaxed_in": "r²SCAN", "starting_structure": "a measured one from the Crystallography Open Database"}, "values": {"bulk_modulus_GPa": 18.6, "shear_modulus_GPa": 6.9, "young_modulus_GPa": 18.4, "poisson_ratio": 0.34, "elastically_stable": true, "elastic_constants_GPa": {"C11": 27.5, "C12": 14.2, "C44": 7.1}, "density_g_per_cm3": 4.15, "hydrostatic_bulk_modulus_GPa": 18.6, "bulk_modulus_bounds_GPa": [18.6, 18.6], "shear_modulus_bounds_GPa": [6.9, 6.9], "universal_anisotropy_index": 0.02, "bulk_over_shear_modulus": 2.7, "young_moduli_along_x_y_z_GPa": [17.8, 17.8, 17.8], "linear_compressibilities_along_x_y_z_per_TPa": [17.9, 17.9, 17.9], "longitudinal_sound_speed_km_per_s": 2.59, "transverse_sound_speed_km_per_s": 1.29, "mean_sound_speed_km_per_s": 1.45, "debye_temperature_K": 158, "minimum_lattice_thermal_conductivity_W_per_m_K": 0.39}, "measured": ["Measured: density 4.1 g/cm³ (298 K).", "Measured: density 4.1 g/cm³ (I1_1)."], "ground_state": {"method": "r²SCAN", "program": "dft", "energy_above_hull_meV_per_atom": 0, "magnetic_order": "none"}, "run_times": {"this_property": ["r²SCAN relaxation in a fixed cell for the elastic constants, 3 runs (9 atoms, 5×5×5 k-mesh): from 9 s (2 steps) to 20 s (4 steps) on 4 vCPUs (AMD EPYC), summing to 49 s."]}}